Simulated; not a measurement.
{"formula": "LaYO3", "space_group": "P2_1/m", "property": "dielectric response", "method": {"name": "r²SCAN perturbation theory, at 0 K", "program": "dft", "known_error": "In our tests against measurements, in r²SCAN, electronic permittivities of main-group and closed-shell compounds were typically 4% too high (65 crystals), and static ones under 20 were 4% off (85, mostly measured at room temperature)."}, "notes": ["The indices and the reflectance, at normal incidence, hold well below the gap and above the vibrations, and the polarisability is by Clausius and Mossotti's relation. A single permittivity is a mean over directions, and the single index and the reflectance follow from the mean electronic permittivity. The principal indices are listed lowest first, and the birefringence is their spread.", "Tensors have x along a and y in the plane of a and b, and a Born tensor is that of the atom at its site's listed position, with a row for each direction of the field. An element's sites are numbered in the structure's order.", "The listed frequencies are harmonic, at Γ and transverse, with each degenerate set given once. Stability away from Γ wasn't calculated.", "The remaining notes are on the crystal's structure and ground state.", "The gap in r²SCAN is typically 20 to 30% too narrow, by our tests."], "caution": "The crystal's structure or ground state is in some doubt; see the notes after the results.", "values": {"static_permittivity": 12.4, "electronic_permittivity": 3.53, "ionic_permittivity": 8.88, "refractive_index": 1.88, "principal_refractive_indices": [1.848, 1.87, 1.919], "birefringence": 0.071, "reflectance_below_the_gap": 0.093, "electronic_polarisability_Å3_per_formula_unit": 10.2, "static_permittivity_tensor": [[12.2, 0, -2.8], [0, 13.1, 0], [-2.8, 0, 12.0]], "electronic_permittivity_tensor": [[3.42, 0, 0], [0, 3.68, 0], [0, 0, 3.5]], "born_charges_e": [{"site": "La", "mean": 3.86, "tensor": [[4.17, 0, -0.16], [0, 4.44, 0], [-0.19, 0, 2.97]]}, {"site": "Y", "mean": 3.32, "tensor": [[2.46, 0, 0.09], [0, 3.29, 0], [0.09, 0, 4.21]]}, {"site": "O1", "mean": -2.36, "tensor": [[-2.85, 0, -0.29], [0, -2.14, 0], [-0.46, 0, -2.1]]}, {"site": "O2", "mean": -2.3, "tensor": [[-1.29, 0, 0.27], [0, -2.82, 0], [0.26, 0, -2.78]]}, {"site": "O3", "mean": -2.52, "tensor": [[-2.49, 0, 0.09], [0, -2.77, 0], [0.3, 0, -2.3]]}], "infrared_active_frequencies_cm-1": [115, 126, 180, 196, 209, 320, 332, 363, 414, 435, 499, 575], "permittivity_that_each_adds": [0.25, 1.4, 0.47, 1.11, 1.27, 0.99, 1.45, 0.73, 0.86, 0.33, 0.01, 0.04], "other_optical_frequencies_cm-1": [93, 114, 125, 158, 203, 231, 231, 269, 301, 382, 410, 419, 463, 482, 599], "highest_polar_longitudinal_frequency_cm-1": 610}, "measured": ["Measured on LaYO3 (Pnma): static permittivity 29 (film, La2O3 and Y2O3 combined 1:1)."], "structure": {"cell": {"a": 5.818, "b": 3.965, "c": 8.258, "beta": 100.87}, "sites": [["La", "2e", 0.2248, 0.25, 0.3928], ["Y", "2e", 0.3946, 0.25, 0.833], ["O", "2e", 0.0651, 0.25, 0.6587], ["O", "2e", 0.4341, 0.25, 0.1156], ["O", "2e", 0.5532, 0.25, 0.6183]], "relaxed_in": "r²SCAN", "starting_structure": "a calculated one from the Alexandria database"}, "ground_state": {"method": "r²SCAN", "program": "dft", "energy_above_hull_meV_per_atom": 97, "magnetic_order": "none"}, "notes_on_the_results": {"notes": ["Of the 8.88 that the ions add to the mean permittivity, 1.45 comes from the vibration at 332 cm⁻¹ (kinetic energy 91% O), 1.40 from that at 126 cm⁻¹ (40% La, 32% Y and 28% O) and 1.27 from that at 209 cm⁻¹ (89% O). The lowest vibration that adds 0.1 or more is at 115 cm⁻¹ (52% Y and 42% La), and adds 0.25. The polar vibrations' mean frequency, weighted by what each adds and taken over inverse squares, is 204 cm⁻¹.", "The lowest optical vibration's kinetic energy is 48% Y, 33% La and 19% O, and the highest one's 92% O.", "The structure's symmetry forbids piezoelectricity.", "The remaining notes are on the crystal's structure and ground state.", "Another structure of this formula, one from the Materials Project in space group Pnma, lies 81 meV per atom below the crystal."]}, "run_times": {"this_property": ["r²SCAN DFPT Γ-point phonons, permittivity and Born charges with their ground state (10 atoms, 48 k-points, further k-points of its own for the field's response): 22 s on 16 vCPUs (AMD EPYC)."]}}